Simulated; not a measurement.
{"formula": "Cr2NiPd6", "space_group": "Fmmm", "property": "magnetic ground state among collinear orders", "method": {"name": "r²SCAN", "program": "dft", "known_error": "On metals of V to Ni other than oxides and halides in our tests, it told rightly whether a magnet has a net moment or is an antiferromagnet in 82 of 96, made strong magnets' net moments 14% too large on average, and gave moments to 13 of 22 that have no magnetic order. Its competing phases and elements may have used any of our builds. Put on one zero, their energies agreed within 0.13 meV per atom in nine of ten, but about one magnetic run in fifty ended in another state."}, "notes": ["The moments are spins alone, and a site's is that within a sphere whose radius is about 0.4 of its atom's shortest bond.", "A label such as Pd1 counts that element's sites, in the structure's order.", "r²SCAN puts the magnetic metals Cr, Fe and Co too low in energy beside many of their compounds, so one that has been made can seem unstable, most of all where that element is among its competing phases.", "Plain r²SCAN's moments in the antiferromagnetic metals that we tested were about right where the measured ones are large, but 1 to 2 μB too high where those are about 2 μB or less. Plain r²SCAN also gives moments, small or large, to many metals that have no magnetic order."], "caution": "Some of these results are doubtful; see the notes after them.", "values": {"magnetic_order": "antiferromagnetic", "kind_of_order_is_decided_in_this_method": true, "net_moment_μB_per_formula_unit": 0.0, "site_moments_μB": {"Cr": [3.02, -3.02], "Ni": [0.9, -0.9], "Pd1": [0.05, -0.05], "Pd2": [0.04, -0.04]}, "list_of_orders": [{"order": "spins opposed in all of the Cr–Cr pairs at 2.90 Å, none at 3.70 Å and all at 5.95 Å", "energy_meV_per_magnetic_atom": -91}, {"order": "spins opposed in all of the Cr–Cr pairs at 2.90 Å, all at 3.70 Å and none at 5.95 Å", "energy_meV_per_magnetic_atom": -90}, {"order": "the ground state's order (spins opposed in all of the Cr–Cr pairs at 2.90 Å, none at 3.70 Å and none at 5.95 Å)", "energy_meV_per_magnetic_atom": -90}, {"order": "spins opposed in all of the Cr–Cr pairs at 2.90 Å, all at 3.70 Å and all at 5.95 Å", "energy_meV_per_magnetic_atom": -86}, {"order": "parallel spins", "energy_meV_per_magnetic_atom": 0}]}, "structure": {"cell": {"a": 3.879, "b": 11.299, "c": 11.669}, "sites": [["Cr", "8i", 0, 0, 0.3358], ["Ni", "4a", 0, 0, 0], ["Pd", "8h", 0, 0.3412, 0], ["Pd", "16m", 0, 0.1592, 0.1661]], "relaxed_in": "r²SCAN", "starting_structure": "a calculated one from the Alexandria database"}, "ground_state": {"method": "r²SCAN", "program": "dft", "energy_above_hull_meV_per_atom": 33}, "notes_on_the_results": {"notes": ["By their coarse meshes of k-points, the list's energies can be several meV off.", "Spins are parallel out to 2.73 Å, and opposed in all of the Cr–Cr pairs at 2.79 Å and in none at 3.83 Å. The spins form (001) layers 2.0 Å apart, three up and three down.", "This is the lowest state found from 12 collinear starts. The list's distances and energies, per Cr or Ni atom, are from rougher runs with fewer k-points, on the structure relaxed from parallel spins. With the two compared states relaxed and with the full k-points, this state lies 90 meV per Cr or Ni atom below the state whose large Cr spins are parallel. The order that is lowest in the list ends 1.2 meV per Cr or Ni atom above this one. The list leaves out further states, from −76 up."]}}